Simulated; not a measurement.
{"formula": "YPt4Ga2Al", "space_group": "R-3m", "property": "Bader charges", "method": {"name": "r²SCAN, with Bader's analysis of the density", "program": "our DFT code", "known_error": "In our tests on over 100 crystals, our DFT code's and VASP's mean charges of an element differed by 0.01 e in the median, and by about 0.3 e at most, in perchlorates, where our DFT code's match a calculation with all the electrons."}, "notes": ["Sites are numbered by element in the order of the structure's list, and are given only where an element's atoms differ by 0.05 e or more.", "A Bader charge is not an oxidation state: in a salt it's usually smaller, and in an alloy it also counts how the atoms share the space.", "Our own script averages the atoms' charges, and gives any maximum of the density on a bond between two like atoms of a non-metal or metalloid to those atoms.", "Electrons between the atoms, as in an electride, count as an atom's unless the density has a maximum there.", "The values leave out spin–orbit coupling."], "structure": {"cell": {"a": 4.262, "c": 25.743}, "sites": [["Y", "3a", 0, 0, 0], ["Pt", "6c", 0, 0, 0.136], ["Pt", "6c", 0, 0, 0.4037], ["Ga", "6c", 0, 0, 0.2484], ["Al", "3b", 0, 0, 0.5]], "relaxed_in": "r²SCAN", "starting_structure": "a calculated one from the Alexandria database"}, "values": {"mean_charges_e": {"Y": 1.87, "Pt": -1.37, "Ga": 0.7, "Al": 2.23}, "charges_of_unlike_sites_e": {"Pt1": -1.16, "Pt2": -1.59}, "mean_basin_volumes_Å3": {"Y": 14.9, "Pt": 22.6, "Ga": 12.5, "Al": 4.4}}, "ground_state": {"method": "r²SCAN", "program": "our DFT code", "energy_above_hull_meV_per_atom": 52, "magnetic_order": "none"}, "run_times": {"this_property": ["Our DFT code, r²SCAN single point with Bader charges (8 atoms, 722 k-points): 19 s on 4 vCPUs (AMD EPYC)."]}}